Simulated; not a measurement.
{"reaction": "[WOF₃(H₂O)₂] + e⁻ ⇌ [WF₃(OH)₂(H₂O)]⁻", "what": "Reduction of W(V) with 3 × fluoride, at a net charge of 0, to W(IV), with no proton", "ligand": {"name": "fluoride", "as_a_neutral_molecule": "HF", "SMILES_without_its_movable_protons,_and_with_its_donors_numbered": "[F-:1]"}, "about": "An equilibrium in water at 25 °C and infinite dilution, of the sort that decides what wet etches, cleans and polishes dissolve and keep in solution. A complex here has one central atom, and is given in its lowest form found, with whatever number of bound waters that has. Ions and ligands are crossed to fill series, so many of these species would really precipitate, polymerise or react further, or form too slowly to be seen, and none of that is considered.", "series": ["Reduction of M(V) with 3 × fluoride, at a net charge of 0, to M(IV), with no proton", "Reduction of W(V) with 3 × L, at a net charge of 0, to W(IV), with no proton", "Reduction of W(V) with n × fluoride, at a net charge of 0, to W(IV), with no proton", "Reduction of W(V) with 3 × fluoride, at a net charge of q, to W(IV), with no proton"], "method": {"solvent": "There are two models of the water, both inside a continuum. The fuller one gives each solute 12 explicit outer waters, beyond any that are bound to its centre. The other has no outer waters. The continuum has no hydrogen bonds, and hydrates small or highly charged ions too weakly, so without outer waters a reaction that neutralises charge is often too favourable by many powers of ten.", "structures": "The learned potential OrbMol-v2, with a cheap continuum and corrections from DFT, searched the number of bound waters, the donors, the protons' places, the shape and the conformation. The lowest forms were then relaxed in B3LYP-D4 by PySCF, in C-PCM water with SMD's radii, with def2-SVP on H to F, def2-TZVP on heavier atoms (less the main groups' f functions), and diffuse functions on N, chalcogens and halogens. They were ranked by their free energy in ωB97M-V, the main method, less 8 kJ/mol for each bound water, which is our estimate of its gain from outer waters. The lowest was given outer waters, as were any close second and any likely form with one or two more bound waters, which may last only among outer ones. The lowest of those was then taken, by that method and the potential's vibrations, or by DFT's own where those were in doubt. It's used in every method. The model with no outer waters uses the form from which that cluster was begun, which needn't be its own lowest. Except under its clusters, a species is described below as it is with no outer waters.", "outer_waters": "The learned potential searched about 250 arrangements of the outer waters on that form, and B3LYP-D4 relaxed the whole of the likeliest cluster in which the solute keeps its protons and ligands. Its vibrations are from one-sided differences of DFT's forces, less the potential's estimate of their anharmonic error. A solute X has the chemical potential of X(H₂O)₁₂, less that of (H₂O)₁₂ at a twelfth of the liquid's concentration. One minimum so stands for the liquid's many arrangements. Bound waters may come off as it relaxes, which leaves more than 12 outer ones, and those further ones are subtracted at water's own chemical potential. The solute's conformation isn't searched again among the waters, so it may keep an inner hydrogen bond that they would really open. A free ligand, or an ion with only water's ligands, usually has the mean of two or three independent searches. Any CCSD(T) value with outer waters is ωB97M-V's, plus what CCSD(T) changes in the reaction without them, in which each proton is for this counted as H₃O⁺ less H₂O. There is none if a species has another form among the waters.", "free_energies": "All methods share the terms for nuclear motion: a rigid rotor with B3LYP-D4's unscaled harmonic vibrations, from differences of its forces, with Grimme's free-rotor entropy for modes under about 100 cm⁻¹. Small imaginary wavenumbers, which waters' nearly free turns often give, count as real. The terms include the spin's multiplicity and the symmetry number, which for a complex and its clusters is that of its donors on the nearest ideal polyhedron, halved if it's chiral and its ligand isn't. A linear complex has the whole molecule's, if that is larger. Other forms, conformers and orbital degeneracy aren't counted. Solutes are at 1 mol/L, and water is the pure liquid.", "stand_ins": "So it searched again, with a closed-shell element standing in for the centre, for the outer waters of [WOF₃(H₂O)₂], and for the forms and outer waters of [WF₃(OH)₂(H₂O)]⁻. DFT relaxed both results with the real element, and the second was taken if it was clearly lower or a new form.", "energies": "Final energies are single points by PySCF, in the def2-TZVPD basis with density fitting, in SMD's continuum of water at 25 °C, with SMD18's radii for Br and I and at least 2 Å for each metal. Elements past Kr have def2's scalar-relativistic core potentials, and there is no other relativity, no spin–orbit coupling and no counterpoise correction. The second continuum is C-PCM, with 1.2 times the van der Waals radii (1.32 Å for H, and at least 2.4 Å for metals) and no surface tensions. The values in a vacuum are on the same structures. There most ions with two or more negative charges don't bind their last electrons, which only the basis holds in. Open shells are unrestricted. Several fillings of the centre's open shell were tried where its levels lie close.", "water": "With outer waters, a water molecule's chemical potential is the step from (H₂O)₁₂ to (H₂O)₁₃, by the means of about 16 searches of each. Without them, it's that of one molecule in the continuum, at 55.34 mol/L.", "protons": "With outer waters, the proton's chemical potential is calculated, as the step from (H₂O)₁₂ to H⁺(H₂O)₁₂. Without them it isn't calculated: its hydration free energy is −1112.5 kJ/mol, which Tissandier and colleagues derived from measurements (as given by Kelly, Cramer and Truhlar, J. Phys. Chem. B 111, 408).", "electrons": "The electron is at the standard hydrogen electrode, with H₂ gas at 1 bar calculated in the same method.", "properties": "Charges, spins and Wiberg's bond orders are of ωB97M-V's orbitals in SMD, in intrinsic atomic orbitals that are built on the free atoms' Hartree–Fock orbitals. The frontier levels are that calculation's too, where the lowest empty one is often a diffuse state, and the dipole is about the centre of mass.", "tests": "Of 464 species that were searched again with twice the starts, 13 came out over 14 kJ/mol lower with outer waters, which is 2.5 powers of ten in a constant, and 13 as much higher. The largest fall was 25 kJ/mol. Of 925 searches of outer waters on ions that had several, 1 ended over 25 kJ/mol above their middle one, or the lower of two. Such a stray is left out, but wouldn't be noticed in a complex with a ligand, which nearly always has only one. In 189 reactions with no outer waters, ωB97M-V/def2-QZVPPD was 2.9 kJ/mol from the main method on average (4.2% of their free energies' mean size). In 189 reactions with no outer waters, ωB97M-V by Psi4 was 0.9 kJ/mol from the main method on average (1.3% of their free energies' mean size).", "runs": "The runs below include those on rival forms, whose warnings needn't apply to the forms that are used."}, "results": [{"model": "with 12 outer waters", "equation": "[WOF₃(H₂O)₂] + e⁻ ⇌ [WF₃(OH)₂(H₂O)]⁻", "known_error": "Against 76 potentials that were measured, or follow from measured constants, ωB97M-V's values with 12 outer waters were 0.20 V off on average (34% of their mean size), with a mean error of +0.12. The other methods' average misses were: PBE0-D3(BJ) 0.19, r²SCAN-D4 0.31, CCSD(T) 0.08 (on 12). Between like-charged cases that differ only in the ion or the ligand, the 104 changes were off by 35% of their measured mean size, and 96% of the 83 of 0.2 V or more had the right sign. Within one oxidation state, the 46 changes were off by 14% of their measured mean size, and 100% of the 35 of 0.2 V or more had the right sign. The check of ωB97M-V, whose marks were 0.3 V, 50% and 85%, was passed. For the 5 with this case's charges, the mean error was +0.05, with a standard deviation of 0.33. Too few have this ion or this ligand to give an error for those.", "scatter": "Independent searches of one solute's outer waters scatter by about 6 kJ/mol, which here is a standard deviation of about 0.08 in the value.", "standard potential against the hydrogen electrode, in V": {"ωB97M-V": -0.84, "PBE0-D3(BJ)": -0.8, "r²SCAN-D4": -1.05}, "agreement": "The 3 methods agree in sign, and span 0.25, or 30% of ωB97M-V's value. They share the structures and the model of the water, whose errors aren't in that spread."}, {"model": "with no outer waters", "equation": "[WOF₃(H₂O)₂] + e⁻ ⇌ [WF₃(OH)₂(H₂O)]⁻", "known_error": "Against 76 potentials that were measured, or follow from measured constants, ωB97M-V's values with no outer waters were 0.47 V off on average (83% of their mean size), with a mean error of +0.43. The other methods' average misses were: PBE0-D3(BJ) 0.36, r²SCAN-D4 0.27, LC-ωPBE-D3(BJ) 0.44, CCSD(T) 0.29 (on 12). Between like-charged cases that differ only in the ion or the ligand, the 104 changes were off by 29% of their measured mean size, and 99% of the 83 of 0.2 V or more had the right sign. Within one oxidation state, the 46 changes were off by 18% of their measured mean size, and 100% of the 35 of 0.2 V or more had the right sign. The check of ωB97M-V, whose marks were 0.3 V, 50% and 85%, was missed. For the 5 with this case's charges, the mean error was +0.32, with a standard deviation of 0.23. Too few have this ion or this ligand to give an error for those.", "standard potential against the hydrogen electrode, in V": {"ωB97M-V": -0.86, "PBE0-D3(BJ)": -1.07, "r²SCAN-D4": -1.24, "LC-ωPBE-D3(BJ)": -0.94}, "agreement": "The 4 methods agree in sign, and span 0.38, or 44% of ωB97M-V's value. They share the structures and the model of the water, whose errors aren't in that spread.", "in_another_continuum": {"ωB97M-V in C-PCM": -0.86}}], "free_energy's_parts_kJ_per_mol, with H₂ as the reductant": {"ωB97M-V energy in a vacuum": 1445.9, "ωB97M-V SMD solvation": -231.2, "the protons' cited hydration": -1112.5, "B3LYP-D4 nuclear motion, with spin and symmetry": -19.5, "total with no outer waters": 82.7, "ωB97M-V change to the model with outer waters": -1.4, "total with 12 outer waters": 81.3}, "species": [{"species": "[WOF₃(H₂O)₂]", "spin": "doublet", "spins_tried": ["doublet"], "ωB97M-V_⟨S²⟩": 0.754, "coordination_number": 6, "shape": "distorted octahedral", "opposite_each_other": ["F and F", "F and H₂O", "H₂O and O"], "bonds_to_the_centre": [{"donor": "F", "B3LYP-D4_lengths_Å": [1.937, 1.952, 1.953], "ωB97M-V_bond_orders": [0.62, 0.59, 0.59]}, {"donor": "O", "B3LYP-D4_lengths_Å": [1.706], "ωB97M-V_bond_orders": [1.87]}, {"donor": "H₂O", "B3LYP-D4_lengths_Å": [2.134, 2.335], "ωB97M-V_bond_orders": [0.37, 0.21]}], "ωB97M-V_charges_e": {"W": 2.03, "F, on average": -0.59, "O": -0.63, "H₂O, on average": 0.19}, "ωB97M-V_spin_on_the_centre": 0.93, "most_positive_proton": {"on": "O", "ωB97M-V_charge_e": 0.456, "B3LYP-D4_bond_length_Å": 0.974}, "ωB97M-V_levels_eV": {"highest filled": -8.134, "lowest empty": 0.639}, "ωB97M-V_dipole_D": 14.01, "ωB97M-V_SMD_solvation_energy_kJ_per_mol": -163.2, "B3LYP-D4_zero_point_energy_kJ_per_mol": 152.8, "symmetry_number": 1, "searched": {"relaxations by the learned potential": 176, "constitutions ranked by DFT": 8, "forms that DFT began to relax": 10}, "other_forms": [{"form": "[WOF₃(H₂O)]", "spin": "doublet", "shape": "square pyramidal", "donors": {"F": 3, "H₂O": 1, "O": 1}, "free_energy_above_it_with_no_outer_waters_kJ_per_mol": {"ωB97M-V": 18.7, "PBE0-D3(BJ)": 12.9, "r²SCAN-D4": 18.8, "LC-ωPBE-D3(BJ)": 15.6}}], "B3LYP-D4_harmonic_wavenumbers_cm⁻¹": "94 122 128 143 149 173 181 202 214 241 253 275 343 363 447 540 548 581 587 750 992 1582 1606 3702 3745 3772 3819", "B3LYP-D4_atoms_Å": "W 0.000 0.000 0.000; F -0.719 -1.803 -0.204; F 0.378 1.824 -0.587; F -1.785 0.588 0.470; O 0.761 -0.064 1.526; O -0.876 0.049 -2.163; O 1.717 -0.640 -1.094; H -0.951 -0.786 -2.655; H -0.515 0.699 -2.789; H 1.736 -1.520 -1.511; H 2.173 -0.022 -1.694", "its_clusters_with_outer_waters": [{"hydrogen_bonds_given_to_the_outer_waters": 4, "hydrogen_bonds_taken_from_them": 4, "ωB97M-V_charge_on_them_e": 0.26, "B3LYP-D4_bonds_to_the_centre_Å": {"F": [1.947, 1.963, 1.989], "O": [1.714], "H₂O": [2.127, 2.198]}, "ωB97M-V_chemical_potential_less_that_with_no_outer_waters_kJ_per_mol": -12.4}], "the_first_cluster's_B3LYP-D4_atoms_Å": "W 0.000 0.000 0.000; F -0.477 -1.931 0.018; F 0.323 1.801 -0.667; F -1.925 0.360 -0.139; O 0.272 0.204 1.680; O -0.139 -0.419 -2.154; O 2.039 -0.423 -0.431; H -0.379 -1.286 -2.581; H 0.205 0.209 -2.854; H 2.183 -1.375 -0.688; H 2.451 0.149 -1.175; O -1.502 -4.229 -1.198; H -0.754 -4.841 -1.005; H -1.345 -3.473 -0.602; O 3.254 -3.402 1.492; H 3.426 -2.458 1.699; H 2.825 -3.375 0.617; O 1.895 -3.055 -1.040; H 2.040 -3.193 -1.989; H 0.933 -2.927 -0.938; O -2.420 -0.657 -4.618; H -1.998 -1.427 -4.183; H -1.724 -0.316 -5.219; O 0.760 -5.760 -0.570; H 1.394 -5.024 -0.667; H 1.036 -6.413 -1.232; O -2.916 1.255 -2.670; H -2.730 0.546 -3.334; H -2.590 0.903 -1.821; O 3.623 -0.623 1.938; H 4.532 -0.354 1.738; H 3.111 -0.389 1.138; O 3.002 1.038 -2.325; H 2.280 1.153 -2.990; H 3.733 0.614 -2.801; O -1.101 3.174 -3.369; H -1.809 2.524 -3.117; H -1.455 3.651 -4.134; O -0.911 -2.681 -3.340; H -0.244 -3.113 -3.896; H -1.136 -3.334 -2.624; O 0.790 1.307 -3.926; H 0.161 2.060 -3.773; H 0.543 0.940 -4.804; O -0.268 0.237 -6.257; H 0.180 -0.496 -6.709; H -0.460 0.882 -6.957"}, {"species": "[WF₃(OH)₂(H₂O)]⁻", "spin": "triplet", "spins_tried": ["triplet", "singlet"], "ωB97M-V_⟨S²⟩": 2.006, "coordination_number": 6, "shape": "octahedral", "opposite_each_other": ["F and H₂O", "F and OH", "F and OH"], "bonds_to_the_centre": [{"donor": "F", "B3LYP-D4_lengths_Å": [2.012, 2.013, 2.015], "ωB97M-V_bond_orders": [0.51, 0.51, 0.53]}, {"donor": "OH", "B3LYP-D4_lengths_Å": [1.974, 1.974], "ωB97M-V_bond_orders": [0.75, 0.75]}, {"donor": "H₂O", "B3LYP-D4_lengths_Å": [2.202], "ωB97M-V_bond_orders": [0.32]}], "ωB97M-V_charges_e": {"W": 1.83, "F, on average": -0.67, "OH, on average": -0.51, "H₂O": 0.19}, "ωB97M-V_spin_on_the_centre": 1.82, "most_positive_proton": {"on": "O", "ωB97M-V_charge_e": 0.441, "B3LYP-D4_bond_length_Å": 0.974}, "ωB97M-V_levels_eV": {"highest filled": -7.034, "lowest empty": 0.762}, "ωB97M-V_dipole_D": 14.76, "ωB97M-V_SMD_solvation_energy_kJ_per_mol": -394.4, "B3LYP-D4_zero_point_energy_kJ_per_mol": 148.8, "symmetry_number": 1, "searched": {"relaxations by the learned potential": 704, "constitutions ranked by DFT": 27, "forms that DFT began to relax": 38}, "other_forms": [{"form": "[WF₃(OH)₂]⁻", "spin": "triplet", "shape": "trigonal bipyramidal", "donors": {"F": 3, "OH": 2}, "free_energy_above_it_with_no_outer_waters_kJ_per_mol": {"ωB97M-V": 17.8, "PBE0-D3(BJ)": 9.9, "r²SCAN-D4": 14.7, "LC-ωPBE-D3(BJ)": 16.2}}, {"form": "[WOF₃(H₂O)₂]⁻", "spin": "singlet", "shape": "octahedral", "donors": {"F": 3, "H₂O": 2, "O": 1}, "free_energy_above_it_with_no_outer_waters_kJ_per_mol": {"ωB97M-V": 50.9, "PBE0-D3(BJ)": 63.8, "r²SCAN-D4": 65.8, "LC-ωPBE-D3(BJ)": 76.1}}], "B3LYP-D4_harmonic_wavenumbers_cm⁻¹": "104 140 143 155 162 180 195 197 230 267 359 368 383 448 467 490 501 539 617 677 815 837 1604 3711 3754 3757 3781", "B3LYP-D4_atoms_Å": "W 0.000 0.000 0.000; F 0.752 0.183 -1.858; F -1.733 0.460 -0.916; F 0.352 1.950 0.366; O -0.955 -0.133 1.723; O 1.799 -0.443 0.680; O -0.398 -2.119 -0.445; H -1.320 -1.004 1.951; H 2.044 -1.382 0.677; H 0.384 -2.699 -0.471; H -1.036 -2.563 0.140", "its_clusters_with_outer_waters": [{"hydrogen_bonds_given_to_the_outer_waters": 3, "hydrogen_bonds_taken_from_them": 6, "ωB97M-V_charge_on_them_e": -0.16, "B3LYP-D4_bonds_to_the_centre_Å": {"F": [2.012, 2.022, 2.035], "OH": [1.971, 1.985], "H₂O": [2.155]}, "ωB97M-V_chemical_potential_less_that_with_no_outer_waters_kJ_per_mol": -20.8}], "the_first_cluster's_B3LYP-D4_atoms_Å": "W 0.000 0.000 0.000; F -0.609 -0.340 -1.898; F -1.959 -0.196 0.414; F -0.253 2.000 -0.283; O 0.419 0.329 1.897; O 1.867 0.139 -0.660; O 0.207 -2.124 0.299; H 0.658 -0.460 2.413; H 2.327 -0.723 -0.753; H 1.105 -2.454 0.018; H 0.046 -2.422 1.245; O 2.426 1.910 -2.686; H 3.255 2.337 -2.376; H 2.203 1.269 -1.967; O -1.280 1.472 3.615; H -0.574 1.173 2.979; H -0.831 2.002 4.290; O 0.646 -1.477 -4.017; H 1.288 -0.804 -4.350; H 0.205 -1.057 -3.247; O 2.169 -3.538 -3.182; H 1.615 -4.333 -3.181; H 1.576 -2.806 -3.509; O 2.478 0.395 -4.914; H 2.540 0.977 -4.108; H 3.350 -0.019 -4.993; O -2.072 -1.150 4.007; H -2.194 -1.352 4.947; H -1.812 -0.198 3.979; O 1.443 3.649 1.057; H 2.241 3.081 1.038; H 0.776 3.106 0.584; O -0.299 -2.838 2.798; H 0.497 -2.867 3.350; H -0.911 -2.205 3.255; O 4.709 3.029 -1.476; H 4.432 2.583 -0.639; H 5.534 2.589 -1.733; O 2.625 -2.591 -0.712; H 3.343 -3.064 -0.265; H 2.518 -3.013 -1.608; O -3.324 1.800 1.700; H -2.704 1.861 2.456; H -2.915 1.099 1.152; O 3.550 1.798 0.684; H 3.990 1.324 1.405; H 2.955 1.136 0.243"}], "run_times": ["a search by a learned potential (OrbMol-v2, with a cheap continuum), with single points and forces by B3LYP-D4 in C-PCM water in PySCF, 3 runs (11 to 14 atoms): 165 to 241 s each on 8 vCPUs (AMD EPYC).", "relaxation of the likeliest forms by B3LYP-D4 in C-PCM water, in PySCF, 5 runs (11 atoms): 247 to 590 s each on 8 vCPUs (AMD EPYC, Intel Xeon).", "a search by a learned potential (OrbMol-v2, with a cheap continuum), with single points by B3LYP-D4 in C-PCM water in PySCF (3 atoms): 18 s on 8 vCPUs (AMD EPYC).", "relaxation of the likeliest forms by B3LYP-D4 in C-PCM water, in PySCF (3 atoms): 17 s on 4 vCPUs (AMD EPYC).", "vibrations by B3LYP-D4 in C-PCM water, in PySCF, 5 runs (2 to 11 atoms): 5 to 307 s each on 4 vCPUs (AMD EPYC, Intel Xeon).", "def2-TZVPD single points in PySCF, in four functionals in SMD water, and in ωB97M-V also in C-PCM and a vacuum, 16 runs (2 to 11 atoms): 5 to 391 s each on 4 vCPUs (AMD EPYC, Intel Xeon).", "vibrations by B3LYP-D4 in C-PCM water, in PySCF, 2 runs (11 atoms): 140 to 148 s each on 16 vCPUs (AMD EPYC, Intel Xeon).", "a search of outer waters by a learned potential (OrbMol-v2, with a cheap continuum), 2 runs (47 atoms): 832 to 1,095 s each on 32 vCPUs (AMD EPYC).", "relaxation with outer waters by B3LYP-D4 in C-PCM water, in PySCF, 4 runs (47 atoms): 886 to 1,787 s each on 16 vCPUs (AMD EPYC, Intel Xeon).", "a search of outer waters by a learned potential (OrbMol-v2, with a cheap continuum), with a closed-shell stand-in for the centre, 2 runs (47 atoms): 1,132 to 1,394 s each on 32 vCPUs (AMD EPYC).", "vibrations with outer waters by B3LYP-D4 in C-PCM water, in PySCF, 4 runs (47 atoms): 1,658 to 1,918 s each on 32 vCPUs (AMD EPYC, Intel Xeon).", "def2-TZVPD single points in PySCF, in three functionals in SMD water, 2 runs (47 atoms): 1,267 to 1,514 s each on 16 vCPUs (AMD EPYC, Intel Xeon).", "a search by a learned potential (OrbMol-v2, with a cheap continuum and a closed-shell stand-in for the centre), with single points and forces by B3LYP-D4 in C-PCM water in PySCF, 2 runs (11 atoms): 171 to 211 s each on 8 vCPUs (AMD EPYC).", "relaxation by B3LYP-D4 in C-PCM water, in PySCF (2 atoms): 17 s on 4 vCPUs (AMD EPYC)."]}